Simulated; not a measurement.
{"formula": "CaMnP2O7", "space_group": "P-1", "property": "lattice thermal conductivity", "of": {"temperature_K": 300}, "method": {"name": "the phonons' Boltzmann equation with three-phonon, four-phonon and isotope scattering but none by spins, and wave-like tunnelling between branches, on forces from r²SCAN+U", "program": "The DFT code, phono3py 4.13 and FourPhonon 1.3, with our own scripts for the force constants", "known_error": "In our test of r²SCAN near 300 K on 44 crystals that are bonded in three dimensions, it lay typically 13% above single crystals' measured values and 50% above polycrystals', and one in ten was off by a factor of 2. None of those was a metal or a magnet, or held hydrogen."}, "notes": ["The conductivity is a mean over directions, for the perfect lattice as it is at 0 K, whether or not that survives to this temperature.", "The force constants were fitted to the forces in 70 randomly displaced supercells, with Born charges found by perturbation theory with PBEsol+U, on the crystal as relaxed in that, with a U of 3.9 eV on Mn.", "The forces are those of the antiferromagnetic state that was calculated, at 0 K. Heat that the spins carry is left out, and so is their scattering of phonons. That scattering would lower the lattice's part, above all where the spins are disordered. In our test at 300 K, MnF₂, MnO and MnTe, and NiO and Fe₂O₃ with a U, came out at 0.7 to 1.4 times their measured conductivities, but Cr₂O₃ at 3.4 times.", "The strongest bonds set the cubic forces' share, which says little of a loosely held atom.", "The carriers' medians are weighted by the heat that each mode carries, and that of the free path needn't be the product of the other two. These medians follow whichever modes still carry the heat, so more scattering can raise them.", "Branches are counted from the lowest at each wavevector.", "The phonons' mesh has 343 wavevectors, and a listed mode's share of the heat is that of all its equivalent wavevectors together. The modes nearest Γ also stand for the longer waves that the mesh misses, so their shares, and those of the lowest frequencies, depend on the mesh.", "Tunnelling between branches is in the conductivity, and is left out of the shares of the heat and of the medians.", "An element's sites are numbered in the order in which the structure lists them.", "The heat capacity and the diffusivity too are the vibrations' alone.", "Wavevectors q are in the reciprocal axes of the conventional cell.", "The remaining notes are on the crystal's structure and ground state.", "In our tests on oxides of divalent Mn or Ni, the gap in r²SCAN with a U was mostly too narrow, by up to 1.8 eV.", "r²SCAN+U can choose the wrong magnetic order, or give one to a crystal that really has none."], "caution": "The crystal's structure or ground state is in some doubt; see the notes after the results.", "structure": {"cell": {"a": 6.633, "b": 6.605, "c": 6.549, "alpha": 83.14, "beta": 87.26, "gamma": 66.01}, "sites": [["Ca", "2i", 0.1869, 0.264, 0.371], ["Mn", "2i", 0.2329, 0.8952, 0.8499], ["P", "2i", 0.26, 0.7645, 0.3545], ["P", "2i", 0.3181, 0.3642, 0.8678], ["O", "2i", 0.1388, 0.945, 0.1788], ["O", "2i", 0.1427, 0.6184, 0.4337], ["O", "2i", 0.1439, 0.6007, 0.8678], ["O", "2i", 0.2583, 0.2099, 0.7543], ["O", "2i", 0.3109, 0.8816, 0.5201], ["O", "2i", 0.4141, 0.2575, 0.081], ["O", "2i", 0.4836, 0.5983, 0.263]], "relaxed_in": "r²SCAN+U (U = 1.7 eV on Mn)", "starting_structure": "a calculated one from the Materials Project"}, "values": {"conductivity_W_per_m_K": 2.3, "conductivity_by_axis_W_per_m_K": {"a": 1.9, "b": 2.5, "c": 2.4}, "principal_conductivities_W_per_m_K": [1.8, 2.5, 2.6], "isotopically_pure_conductivity_W_per_m_K": 2.3, "conductivity_in_100_nm_grains_W_per_m_K": 2.0, "conductivity_by_axis_within_one_100_nm_grain_W_per_m_K": {"a": 1.7, "b": 2.2, "c": 2.0}, "frequency_below_which_heat_is_carried_in_100_nm_grains_cm-1": {"50%": 79, "90%": 264}, "percent_of_heat_by_the_lowest_three_branches_in_100_nm_grains": 56, "lattice_thermal_diffusivity_mm2_per_s": 0.98, "isochoric_heat_capacity_MJ_per_m3_K": 2.34, "heat_carriers": {"median_free_path_nm": 7.7, "median_speed_km_per_s": 2.9, "median_lifetime_ps": 2.5, "percent_of_heat_capacity_that_carries_half_the_heat": 1.1}, "frequency_below_which_heat_is_carried_cm-1": {"50%": 69, "90%": 240}, "percent_of_heat_by_frequency_cm-1": {"0 to 50": 32, "50 to 100": 32, "100 to 150": 15, "150 to 200": 8, "200 to 250": 5, "250 to 300": 2, "300 to 350": 1, "350 to 400": 1, "400 to 450": 1, "over 450": 5}, "percent_of_heat_by_branch": {"1": 23, "2": 23, "3": 17, "4": 3, "5": 3, "6": 3, "7 to 66": 29}, "modes_that_carry_the_most_heat": [{"branch": 1, "at": "q = (0, 0, 1/7)", "equivalent_wavevectors": 2, "frequency_cm-1": 24, "speed_km_per_s": 3.3, "lifetime_ps": 35, "percent_of_heat": 3.6}, {"branch": 1, "at": "q = (0, 1/7, 0)", "equivalent_wavevectors": 2, "frequency_cm-1": 24, "speed_km_per_s": 3.0, "lifetime_ps": 34, "percent_of_heat": 3.0}, {"branch": 3, "at": "q = (0, 1/7, 0)", "equivalent_wavevectors": 2, "frequency_cm-1": 56, "speed_km_per_s": 6.9, "lifetime_ps": 6.2, "percent_of_heat": 2.8}, {"branch": 2, "at": "q = (1/7, 1/7, 0)", "equivalent_wavevectors": 2, "frequency_cm-1": 35, "speed_km_per_s": 4.5, "lifetime_ps": 11, "percent_of_heat": 2.2}, {"branch": 3, "at": "q = (0, 0, 1/7)", "equivalent_wavevectors": 2, "frequency_cm-1": 50, "speed_km_per_s": 6.6, "lifetime_ps": 4.9, "percent_of_heat": 2.0}, {"branch": 2, "at": "q = (0, 0, 1/7)", "equivalent_wavevectors": 2, "frequency_cm-1": 29, "speed_km_per_s": 3.9, "lifetime_ps": 13, "percent_of_heat": 1.8}, {"branch": 3, "at": "q = (1/7, 0, 0)", "equivalent_wavevectors": 2, "frequency_cm-1": 40, "speed_km_per_s": 5.0, "lifetime_ps": 7.5, "percent_of_heat": 1.8}, {"branch": 3, "at": "q = (0, 1/7, 1/7)", "equivalent_wavevectors": 2, "frequency_cm-1": 65, "speed_km_per_s": 6.0, "lifetime_ps": 5.0, "percent_of_heat": 1.6}], "heat_capacity_weighted_anharmonic_linewidth_percent_of_frequency": 3.0, "cubic_forces_at_classical_thermal_displacements_percent_of_harmonic": 13, "four_phonon_percent_of_heat_carrying_phonons_scattering": 12, "tunnelling_percent_of_conductivity": 22}, "ground_state": {"method": "r²SCAN+U", "program": "dft", "energy_above_hull_meV_per_atom": 0, "magnetic_order": "antiferromagnetic"}, "notes_on_the_results": {"notes": ["The direction of the lowest principal value lies 22° from a.", "The conductivity would be 12% higher without four-phonon scattering, and unchanged in the relaxation-time approximation.", "Our own correction for the longest sound waves, which phono3py's mesh samples poorly, gives 11% of the conductivity.", "The grains' walls are taken to scatter every phonon. The conductivity in grains includes 0.51 W/(m K) of tunnelling, which was calculated again with the walls' scattering added to the modes' widths. The values by axis within one grain include tunnelling.", "Tunnelling isn't calculated again for the mean values without four-phonon scattering and with one isotope of each element, but is held at 0.51 W/(m K).", "By the fitted force constants, the lowest optical mode at Γ is 86 cm⁻¹, with 47% of its kinetic energy on O (17% on O5 and 10% on O2), 34% on Ca and 13% on P; and the lowest mode of the waves that double the cell, at q = (1/2, 1/2, 0), is 53 cm⁻¹, with 42% of its kinetic energy on O (17% on O5), 23% on Ca, 17% on Mn and 17% on P (13% on P1). A mode can be low because its atoms are heavy, so these shares needn't show which atom is held most loosely.", "A separate calculation of its harmonic spectrum, by frozen waves, found no imaginary mode at its own wavevectors.", "The remaining notes are on the crystal's structure and ground state.", "The crystal's relaxation moved far from the starting structure."]}, "run_times": {"this_property": ["Drawing of randomly displaced supercells: 8 s on 4 vCPUs (AMD EPYC).", "r²SCAN+U single point, 74 runs (spin-polarised): from 11 s (132 atoms, 1 k-point) to 98 s (220 atoms, 2 k-points) on 16 vCPUs, summing to 58 min.", "PBEsol+U single point, 2 runs (44 atoms, spin-polarised): 8 s (18 k-points) and 21 s (90 k-points) on 16 vCPUs (AMD EPYC).", "PBEsol+U relaxation (44 atoms, 18 k-points, spin-polarised, 8 steps): 29 s on 16 vCPUs (Intel Xeon).", "PBEsol+U single point with band energies, 3 runs (44 atoms, 90 k-points, spin-polarised): from 30 s (bands at 15 k-points) to 50 s (bands at 53 k-points) on 16 vCPUs (AMD EPYC), summing to 2.1 min.", "PBEsol+U DFPT permittivity and Born charges with their ground state (44 atoms, 18 k-points, further k-points of its own for the field's response, spin-polarised): 1.9 min on 16 vCPUs (Intel Xeon).", "phono3py and FourPhonon, phonon Boltzmann transport with three-phonon scattering and randomly sampled four-phonon processes, after a fit of force constants to given forces (22 atoms, 343 three-phonon q-points): 25 min on 16 vCPUs (AMD EPYC).", "Together these used 23 vCPU-hours."]}}